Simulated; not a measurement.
{"property": "hyperfine couplings of a paramagnetic defect, as ESR and ENDOR would see them", "host": "monoclinic HfO₂", "formula": "HfO2", "defect": "Re on a site of Hf", "symbol": "Re_Hf", "charge": 1, "spin_S": "1", "method": "Every coupling is calculated by DFT, and not measured, in the plane-wave PAW program VASP 6.6.1 (a patched build), with the tensors as in Szász, Hornos, Marsman and Gali (Phys. Rev. B 88, 075202). Each is under its method's name: the screened hybrid HSE06; DD-PBE0, an unscreened hybrid with a share of 1/ε∞ = 0.22 of exact exchange (with ε∞ from r²SCAN in our DFT code); the meta-GGA r²SCAN; or the GGA PBEsol. With less exact exchange a trapped carrier tends to spread further. The cell has 144 sites, on r²SCAN's lattice from our DFT code, with the Γ point alone, a cutoff of 400 eV and the PAW files Hf_sv, O and Re_pv. The starting structure and the spin came from an earlier search over sites, shapes and spins, in r²SCAN and HSE06 in our DFT code. HSE06 relaxed it at that spin, aiming at forces under 0.05 eV/Å. Each method was then made self-consistent at that one structure and spin, from HSE06's orbitals. The contact term includes VASP's perturbative term for the core's polarisation at O and Re, which VASP finds with a GGA's potential in every method. It leaves out the frozen core's polarisation at Hf. No quadrupole coupling is given for Re and Hf, as the field gradient there depends too much on the PAW file or on spin–orbit coupling. No zero-field splitting is given, since this method can't give one for spins on heavier atoms or on separate anions. The calculation is scalar-relativistic, with no spin–orbit coupling, and so has no g shift and no orbital term. It has no vibrations either. Nuclear spins, moments and abundances are from EasySpin's table, after Stone (IAEA INDC(NDS)-0658 and 0650).", "lab_check": "For transition-metal guests' own nuclei, the method missed its check against 28 measured couplings: HSE06's median error in a coupling's size was 39%, with 8 within 30%. DD-PBE0's was 39%, r²SCAN's 51% and PBEsol's 48%. Even the 16 d³ and d⁵ ions of V to Fe, which have little orbital moment, were all too small in size in HSE06, by 30 to 57%. The 5 d⁷ and d⁸ ions of Co, Ni and Cu, whose orbital term is left out, were all too large, by 15 to 216%. For nuclei other than transition-metal guests' own, the method passed its check against 73 measured couplings of 45 centres: HSE06's median error in a coupling's size was 7%, with 65 within 30%. DD-PBE0's was 7%, r²SCAN's 10% and PBEsol's 19%. HSE06's median error in 16 measured quadrupole couplings' sizes was 8%, and 58 of 71 centres had the point group of their source's model. Signs weren't checked, and many of the measured values were read from abstracts or from others' tables. Another 8 measured centres have no finished calculation.", "known_error": "In tests in HSE06 on a few centres, the largest coupling of the atom with the most spin changed by up to 7% in a cell twice as large (5 centres, in SiC, AlN, Si₃N₄ and HfO₂), by up to 3% with a higher cutoff and finer grids (9 centres), and by under 1% when relaxed further (10). In the first two of those tests, weaker couplings changed by up to 11% and 6%. All of those were at the Γ point. For five more centres in smaller cells of InGaZnO₄, In₂O₃ and ZnO, three of them at a mean-value point, the higher cutoff and finer grids changed none by over 4%. In narrower gaps the spin reaches further, and the errors are larger: for Se⁺ in Si, in PBEsol, 512 sites on a mesh changed the nearest Si's coupling by about 20%, and a weaker one by over a factor of two. Each PAW file was tested on a few small radicals or free ions, against all-electron X2C in PySCF in the same functional, with the coupling's operator by our own code. Each isotope below has VASP's error in a for the worst test with s-like spin, and for the worst with pure p or d spin, whose a comes from polarisation alone, where there was such a test. Those errors are percentages of the all-electron HSE06 value, and a positive one lies on the side away from zero. With p or d spin, much of r²SCAN's and PBEsol's difference from HSE06 in a is this error in the core's treatment, so b and the atoms' spins compare the functionals more fairly. The field gradients weren't tested in that way. Quadrupole couplings of B, Zn, Ga, Ge and In may be somewhat off. Searching 47 defects again, with three times the random moves, found a state that was over 0.1 eV lower at 5 of their 154 stable charges (3%), all in oxides.", "definitions": "Couplings are for H = S·A·I, with the state's whole spin S, and include the sign of the isotope's magnetic moment. The isotropic part a is the contact term. The axial part b is half of the dipolar principal value of largest size, so an axial tensor has a + 2b along its axis and a − b across it. At g = 2, 28.0 MHz splits a line by 1 mT. Vzz is the electric field gradient's principal value of largest size, and η is |Vxx − Vyy|/|Vzz|. In the methods other than HSE06, b and Vzz are from the principal values whose axes lie nearest to HSE06's. An atom's spin is the net spin, in electrons, of all the space that is nearer to it than to any other atom, so a vacancy's is shared among its neighbours. The parts by angular momentum are those within its PAW sphere, which misses much of a diffuse orbital and can take in some of a neighbour's. Places are in Å from the defect's middle. They and the axes are in the Cartesian frame of the primitive cell below. A small v is a vacancy.", "notes": ["Spin lies in the d shell of Re. Except in high-spin d⁵ and octahedral d³, the missing orbital term can change its couplings by up to a factor of three, or even their sign.", "No a is given for Re. ", "Re's b may be too large, through its PAW file."], "structure_in_HSE06": {"in_words": "One Re lies on a 7-fold site of Hf, with 7 O at 1.95 to 2.13 Å.", "atoms_as_element_x_y_z_spin": ["Re 0.00 0.00 0.00 1.52", "O 1.63 -1.06 0.21 0.08", "O 1.17 1.44 -0.74 0.11", "O 0.74 0.66 1.75 0.04", "O -1.51 1.08 0.91 0.05", "O -0.59 -1.43 -1.40 0.06", "O -1.06 0.97 -1.56 0.02", "O -1.01 -1.49 1.14 0.04"]}, "spin_on_all_atoms_by_element": {"HSE06": {"Hf": 0.03, "O": 0.44, "Re": 1.52}, "DD-PBE0": {"Hf": 0.03, "O": 0.46, "Re": 1.51}, "r²SCAN": {"Hf": 0.04, "O": 0.49, "Re": 1.47}, "PBEsol": {"Hf": 0.06, "O": 0.55, "Re": 1.38}}, "isotopes": {"¹⁸⁷Re": {"I": "5/2", "γ/2π_MHz/T": 9.817, "Q_barn": 2.07, "natural_abundance_percent": 62.6, "tests_on_radicals": {"with pure d spin": {"all_electron_a_in_HSE06_MHz": -1908, "VASP's_error_percent": {"HSE06": -3, "r²SCAN": 2, "PBEsol": 18}}}}, "¹⁷O": {"I": "5/2", "γ/2π_MHz/T": -5.774, "Q_barn": -0.0256, "natural_abundance_percent": 0.038, "tests_on_radicals": {"with s-like spin": {"all_electron_a_in_HSE06_MHz": -275, "VASP's_error_percent": {"HSE06": 3, "r²SCAN": 15, "PBEsol": 6}}, "with pure p spin": {"all_electron_a_in_HSE06_MHz": -58.8, "VASP's_error_percent": {"HSE06": 5, "r²SCAN": 69, "PBEsol": 19}}, "VASP's_error_in_b_in_HSE06_percent": 2}}, "¹⁷⁷Hf": {"I": "7/2", "γ/2π_MHz/T": 1.728, "Q_barn": 3.37, "natural_abundance_percent": 18.6, "tests_on_radicals": {"with pure d spin": "none", "with s-like spin": {"all_electron_a_in_HSE06_MHz": 511, "VASP's_error_percent": {"HSE06": 10, "r²SCAN": 10, "PBEsol": 12}}, "VASP's_error_in_b_in_HSE06_percent": -7}}}, "about_the_shells": "No symmetry was imposed on the runs. The approximate point group has those of the crystal's operations that keep the nearby atoms within 0.07 Å (0.2 Å in a flexible network, if its bonds match), and the main spins and their couplings within 15%, in HSE06 or on a mesh if one was run. Spins and tensors are averaged over it, since the supercell and its k-point often have less symmetry than the defect. Where they split like nuclei by more than that, the group found is too low. A shell is the nuclei of one element that lie about as far from the defect's middle and whose principal values match within about 5% of the largest, by symmetry or by chance. Its values are their mean, and its place, neighbours and axis are those of one of them. Only the defect's own atoms, those with the most spin and the most strongly coupled are given, and none that lies nearly as close to the defect's image in the next cell. The values are for one frozen structure, whose spin can be gathered on fewer atoms than ESR finds. A real centre that hops or tunnels between like distortions shows their average, and one on another of the host's sites may differ.", "approximate_point_group": "C1", "shells": [{"nucleus": "¹⁸⁷Re", "count": 1, "role": "the defect's own and the one with the most spin in HSE06", "place_Å": "0.00 0.00 0.00", "neighbours": "7 O at 1.95 to 2.13 Å", "spin_on_each_atom": {"HSE06": 1.522, "DD-PBE0": 1.509, "r²SCAN": 1.467, "PBEsol": 1.382}, "spin_in_its_sphere_in_HSE06": {"s": 0.016, "p": 0.022, "d": 1.543}, "axial_b_MHz": {"HSE06": 69.9, "DD-PBE0": 69.7, "r²SCAN": 62.4, "PBEsol": 66.7}}, {"nucleus": "¹⁷O", "count": 1, "place_Å": "1.17 1.44 -0.74", "from_the_nearest_atom_with_the_most_spin_Å": 2.0, "neighbours": "1 Re at 2.00 Å and 2 Hf at 2.09 to 2.14 Å", "spin_on_each_atom": {"HSE06": 0.11, "DD-PBE0": 0.112, "r²SCAN": 0.117, "PBEsol": 0.127}, "spin_in_its_sphere_in_HSE06": {"s": 0.001, "p": 0.062}, "isotropic_a_MHz": {"HSE06": -1.5, "DD-PBE0": -1.35, "r²SCAN": -6.73, "PBEsol": 0.41}, "core's_part_of_a_in_HSE06_MHz": 5.58, "axial_b_MHz": {"HSE06": -5.85, "DD-PBE0": -5.87, "r²SCAN": -5.64, "PBEsol": -5.81}, "principal_values_in_HSE06_MHz": [-13.2, 8.22, 0.5], "axis_of_b_in_HSE06": "-0.47 0.60 0.65", "quadrupole_coupling_eQVzz/h_MHz": {"HSE06": -4.69, "DD-PBE0": -4.62, "r²SCAN": -4.5, "PBEsol": -4.16}, "η_in_HSE06": 0.16}, {"nucleus": "¹⁷O", "count": 1, "place_Å": "1.63 -1.06 0.21", "from_the_nearest_atom_with_the_most_spin_Å": 1.95, "neighbours": "1 Re at 1.95 Å and 2 Hf at 2.12 to 2.20 Å", "spin_on_each_atom": {"HSE06": 0.081, "DD-PBE0": 0.082, "r²SCAN": 0.085, "PBEsol": 0.093}, "spin_in_its_sphere_in_HSE06": {"s": 0.001, "p": 0.043}, "isotropic_a_MHz": {"HSE06": -3.96, "DD-PBE0": -3.88, "r²SCAN": -7.77, "PBEsol": -2.36}, "core's_part_of_a_in_HSE06_MHz": 3.91, "axial_b_MHz": {"HSE06": -4.59, "DD-PBE0": -4.59, "r²SCAN": -4.36, "PBEsol": -4.6}, "principal_values_in_HSE06_MHz": [-13.1, 3.22, -1.97], "axis_of_b_in_HSE06": "0.53 0.84 -0.10", "quadrupole_coupling_eQVzz/h_MHz": {"HSE06": -4.11, "DD-PBE0": -4.05, "r²SCAN": -3.87, "PBEsol": -3.56}, "η_in_HSE06": 0.52}, {"nucleus": "¹⁷⁷Hf", "count": 1, "place_Å": "0.46 2.14 -2.63", "from_the_nearest_atom_with_the_most_spin_Å": 3.42, "neighbours": "7 O at 2.03 to 2.24 Å", "spin_on_each_atom": {"HSE06": 0.004, "DD-PBE0": 0.005, "r²SCAN": 0.006, "PBEsol": 0.008}, "spin_in_its_sphere_in_HSE06": {"p": 0.001, "d": 0.003}, "isotropic_a_MHz": {"HSE06": 9.64, "DD-PBE0": 9.79, "r²SCAN": 9.61, "PBEsol": 11.0}, "axial_b_MHz": {"HSE06": 0.57, "DD-PBE0": 0.58, "r²SCAN": 0.55, "PBEsol": 0.68}, "principal_values_in_HSE06_MHz": [10.8, 9.31, 8.84], "axis_of_b_in_HSE06": "-0.08 -0.55 0.83"}, {"nucleus": "¹⁷⁷Hf", "count": 1, "place_Å": "-2.64 -0.44 2.15", "from_the_nearest_atom_with_the_most_spin_Å": 3.44, "neighbours": "7 O at 2.03 to 2.27 Å", "spin_on_each_atom": {"HSE06": 0.004, "DD-PBE0": 0.004, "r²SCAN": 0.005, "PBEsol": 0.006}, "spin_in_its_sphere_in_HSE06": {"d": 0.002}, "isotropic_a_MHz": {"HSE06": 8.41, "DD-PBE0": 8.53, "r²SCAN": 8.72, "PBEsol": 10.4}, "axial_b_MHz": {"HSE06": 0.47, "DD-PBE0": 0.47, "r²SCAN": 0.44, "PBEsol": 0.54}, "principal_values_in_HSE06_MHz": [9.35, 8.15, 7.73], "axis_of_b_in_HSE06": "0.77 0.21 -0.60"}, {"nucleus": "¹⁷O", "count": 1, "place_Å": "-1.51 1.08 0.91", "from_the_nearest_atom_with_the_most_spin_Å": 2.07, "neighbours": "1 Re at 2.07 Å and 3 Hf at 2.17 to 2.28 Å", "spin_on_each_atom": {"HSE06": 0.054, "DD-PBE0": 0.055, "r²SCAN": 0.059, "PBEsol": 0.066}, "spin_in_its_sphere_in_HSE06": {"p": 0.02}, "isotropic_a_MHz": {"HSE06": -1.79, "DD-PBE0": -1.8, "r²SCAN": -5.1, "PBEsol": -1.2}, "core's_part_of_a_in_HSE06_MHz": 1.95, "axial_b_MHz": {"HSE06": -3.26, "DD-PBE0": -3.25, "r²SCAN": -3.11, "PBEsol": -3.22}, "principal_values_in_HSE06_MHz": [-8.31, 4.25, -1.32], "quadrupole_coupling_eQVzz/h_MHz": {"HSE06": -3.81, "DD-PBE0": -3.78, "r²SCAN": -3.79, "PBEsol": -3.51}, "η_in_HSE06": 0.24}, {"nucleus": "¹⁷O", "count": 1, "place_Å": "0.74 0.66 1.75", "from_the_nearest_atom_with_the_most_spin_Å": 2.01, "neighbours": "1 Re at 2.01 Å and 2 Hf at 2.09 Å", "spin_on_each_atom": {"HSE06": 0.043, "DD-PBE0": 0.044, "r²SCAN": 0.047, "PBEsol": 0.05}, "spin_in_its_sphere_in_HSE06": {"s": 0.001, "p": 0.017}, "isotropic_a_MHz": {"HSE06": -2.54, "DD-PBE0": -2.56, "r²SCAN": -5.21, "PBEsol": -2.06}, "core's_part_of_a_in_HSE06_MHz": 1.6, "axial_b_MHz": {"HSE06": -2.81, "DD-PBE0": -2.79, "r²SCAN": -2.54, "PBEsol": -2.62}, "principal_values_in_HSE06_MHz": [-8.16, 1.91, -1.38], "axis_of_b_in_HSE06": "0.74 0.63 -0.23", "quadrupole_coupling_eQVzz/h_MHz": {"HSE06": -3.83, "DD-PBE0": -3.79, "r²SCAN": -3.67, "PBEsol": -3.44}, "η_in_HSE06": 0.55}, {"nucleus": "¹⁷⁷Hf", "count": 1, "place_Å": "-2.19 -2.58 -0.46", "from_the_nearest_atom_with_the_most_spin_Å": 3.42, "neighbours": "7 O at 2.04 to 2.27 Å", "spin_on_each_atom": {"HSE06": 0.002, "DD-PBE0": 0.002, "r²SCAN": 0.002, "PBEsol": 0.004}, "isotropic_a_MHz": {"HSE06": 6.85, "DD-PBE0": 7.01, "r²SCAN": 7.07, "PBEsol": 8.14}, "axial_b_MHz": {"HSE06": 0.5, "DD-PBE0": 0.51, "r²SCAN": 0.49, "PBEsol": 0.61}, "principal_values_in_HSE06_MHz": [7.85, 6.5, 6.2], "axis_of_b_in_HSE06": "0.80 0.55 0.22"}], "agreement_between_methods": {"about": "Each is against HSE06. The overlap is 1 − Σ|s − s′|/Σ(|s| + |s′|) over all atoms, and is 1 where their spins are the same. The counts and the mean are over the shells above that have a principal value of 5 MHz or more in HSE06, and the mean is of the changes' sizes, in the principal value whose axis lies nearest to that of HSE06's largest. DD-PBE0 has nearly HSE06's share of exact exchange in this host, so their agreement is little test.", "DD-PBE0": {"overlap_of_the_atoms'_spins": 0.99, "shells_with_the_same_sign_of_a": "7 of 7", "same_strongest_shell": true, "mean_change_in_the_largest_principal_value_percent": 1}, "r²SCAN": {"overlap_of_the_atoms'_spins": 0.97, "shells_with_the_same_sign_of_a": "7 of 7", "same_strongest_shell": true, "mean_change_in_the_largest_principal_value_percent": 19}, "PBEsol": {"overlap_of_the_atoms'_spins": 0.93, "shells_with_the_same_sign_of_a": "6 of 7", "same_strongest_shell": false, "mean_change_in_the_largest_principal_value_percent": 15}}, "host_crystal": {"space_group": "P2_1/c", "primitive_cell_Å": ["5.1136 0.0000 -0.0068", "0.0000 5.1816 0.0000", "-0.8647 0.0000 5.2237"], "supercell_matrix": [[-1, 2, -1], [1, 2, 1], [2, -1, -1]], "nearest_image_Å": 12.4}, "run_times": ["a rough start in PBEsol or PBEsol+U, an HSE06 relaxation, and the couplings in HSE06 and then in the three other methods, in VASP (144 atoms): 57,600 s on 16 vCPUs (Intel Xeon)."]}